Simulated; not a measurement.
{"molecule": "Rh(CO)(CNMe)", "what": "The cross section and rate for the ionisation of carbonyl(methyl isocyanide)rhodium by electrons, with its polarisability, in the gas", "formula": "C3H3NORh", "ligands": {"CO": "carbonyl", "CNMe": "methyl isocyanide"}, "about": "Each species is calculated as one molecule in vacuum, in its lowest form found. Molecules are chosen to fill series, and some have never been made.", "series": ["The ions of M(CO)(CNMe), in the gas", "The ions of Rh(CO)L (L neutral), in the gas"], "method": {"structure": "The lowest form found of the neutral, a doublet, from starts that the learned potential OrbMol-v2 proposed. It was relaxed in ωB97X-D3(BJ), in PySCF.", "cross_section": "The binary-encounter-Bethe (BEB) model of Kim and Rudd (Phys. Rev. A 50, 3954), a formula with no fitted constant, on the binding and kinetic energies of Hartree–Fock orbitals from PySCF 2.15.1. Those are in def2-TZVP. The level with the largest share (100%) of the orbital that ωB97X-D3(BJ)'s ion lacks is moved to ωB97M-V's vertical ionisation energy, as is any that lies above that, and the others keep Hartree–Fock's energies, which are often too deep. The rates depend strongly on those levels, so they're rougher than the peak. It's the total over all the ions that a collision gives, but leaves out excitation followed by autoionisation. Orbitals of like energies are listed together. Atoms beyond Ne have that basis uncontracted, and SBKJC core potentials, after Huo and Kim (Chem. Phys. Lett. 319, 576). Ionisation from those cores is left out.", "on_G₀W₀'s_levels": "The same sum, on ωB97X-D3(BJ)'s orbitals in that basis, with their binding energies from PySCF's G₀W₀ (density-fitted, by analytic continuation), and with no level moved. Each estimates a band of the photoelectron spectrum, without spin–orbit coupling, though beyond about 20 eV a real band often breaks up into satellites. Levels that DFT puts deeper than 40 eV only keep DFT's energies, and are marked so. A level's make-up is Löwdin's, in the free atoms' orbitals. Each spin has levels of its own, which only roughly stand for the ion's multiplets.", "dipole_and_polarisability": "ωB97M-V without its VV10 term, in PySCF, with all electrons in x2c-TZVPPall and diffuse functions. The polarisability is the electronic part alone, from the dipole in small static fields."}, "checks_against_measurements": ["On 1 measured peak cross section of a transition metal's compound, BEB on Hartree–Fock's levels is off by 0.30 Å² (2.0%), but that is too few to judge. BEB on G₀W₀'s levels is off by 9.7%.", "The rates, and the cross sections away from the peak, aren't checked.", "On 23 measured first photoelectron bands of transition metals' compounds (mostly closed shells), G₀W₀ is off by a mean of 0.25 eV (2.6%) and at most 0.7 eV, which passes the limit of 5% that was set beforehand. Their deeper levels aren't checked.", "On 16 measured polarisabilities (of hydrides, halides, three metallocenes and OsO4), ωB97M-V is off by a mean of 0.31 Å³ (3.6%), which passes the limit of 6% that was set beforehand, as do its trends. It had no case like this one, so this counts as unchecked."], "vertical_ionisation_energy_eV": {"ωB97M-V": 6.83, "PBE0-D3(BJ)": 6.82, "r²SCAN-D4": 6.92, "B2GP-PLYP-D3(BJ)": 7.05, "CCSD(T)": 6.93}, "Hartree–Fock_orbitals_[binding_eV,kinetic_eV,electrons]": [[6.5, 41.7, 1, "moved to the ionisation energy"], [7.9, 49.2, 1], [9.3, 66.4, 2], [10.0, 74.3, 1], [10.4, 71.5, 3], [11.6, 76.7, 1], [13.9, 38.3, 4], [14.9, 46.8, 2], [16.8, 52.9, 4], [17.8, 49.0, 2], [18.1, 29.0, 4], [20.8, 44.6, 2], [21.4, 67.8, 2], [28.7, 43.9, 2], [35.5, 58.7, 2], [40.4, 77.8, 2], [60.7, 65.1, 2], [62.9, 64.5, 2], [64.2, 64.8, 2], [98.9, 43.2, 1], [101.1, 43.1, 1], [308.3, 436.1, 6], [425.3, 601.7, 2], [561.4, 794.4, 2]], "BEB_cross_section_Å²": {"8 eV": 0.165, "10 eV": 0.677, "12 eV": 1.51, "15 eV": 2.87, "20 eV": 5.49, "30 eV": 9.78, "50 eV": 13.5, "70 eV": 14.5, "100 eV": 14.5, "200 eV": 12.0, "500 eV": 7.28, "1000 eV": 4.48}, "its_peak": {"eV": 82, "Å²": 14.6}, "BEB_rate_coefficient_for_Maxwellian_electrons_m³_per_s": {"kT = 2 eV": {"value": 8.6e-16, "with_the_methods'_highest_and_lowest_ionisation_energies": [8e-16, 8.6e-16]}, "kT = 3 eV": {"value": 4.7e-15, "with_the_methods'_highest_and_lowest_ionisation_energies": [4.5e-15, 4.7e-15]}, "kT = 5 eV": {"value": 2.3e-14, "with_the_methods'_highest_and_lowest_ionisation_energies": [2.3e-14, 2.3e-14]}, "kT = 10 eV": {"value": 1e-13, "with_the_methods'_highest_and_lowest_ionisation_energies": [1e-13, 1e-13]}}, "on_G₀W₀'s_levels": {"G₀W₀_levels_[binding_eV,kinetic_eV,electrons,make-up]": [[6.6, 46.5, 1, "54% Rh 4d, 39% Rh 5s"], [7.3, 48.3, 1, "54% Rh 4d, 36% Rh 5s"], [7.9, 73.4, 1, "100% Rh 4d"], [8.1, 66.8, 2, "82% Rh 4d"], [8.3, 74.1, 1, "100% Rh 4d"], [8.6, 68.5, 2, "84% Rh 4d"], [9.0, 75.5, 1, "100% Rh 4d"], [13.1, 48.1, 2, "46% C 2s, 41% C 2p"], [13.3, 39.1, 4, "42% C 2p, 40% N 2p"], [15.2, 53.5, 4, "66% O 2p, 29% C 2p"], [15.5, 51.6, 2, "28% C 2p, 22% Rh 4d"], [17.0, 29.9, 4, "50% C 2p, 22% H 1s"], [18.3, 67.0, 2, "46% O 2p, 21% C 2s"], [19.1, 44.4, 2, "31% C 2p, 22% N 2p"], [25.5, 45.8, 2, "40% C 2s, 37% N 2p"], [30.4, 59.2, 2, "50% N 2s, 25% C 2s"], [34.3, 78.9, 2, "58% O 2s"], [54.9, 65.1, 4, "99% Rh 4p", "DFT's"], [55.9, 65.5, 2, "100% Rh 4p", "DFT's"], [88.6, 43.8, 2, "97% Rh 4s", "DFT's"], [282.0, 435.4, 6, "99% C 1s", "DFT's"], [394.0, 601.1, 2, "99% N 1s", "DFT's"], [524.6, 793.7, 2, "100% O 1s", "DFT's"]], "BEB_cross_section_Å²": {"8 eV": 0.275, "10 eV": 1.43, "12 eV": 2.65, "15 eV": 4.47, "20 eV": 7.85, "30 eV": 12.7, "50 eV": 16.7, "70 eV": 17.6, "100 eV": 17.3, "200 eV": 14.1, "500 eV": 8.47, "1000 eV": 5.19}, "its_peak": {"eV": 76, "Å²": 17.7}, "BEB_rate_coefficient_for_Maxwellian_electrons_m³_per_s": {"kT = 2 eV": 1.5e-15, "kT = 3 eV": 7.6e-15, "kT = 5 eV": 3.4e-14, "kT = 10 eV": 1.4e-13}, "agreement": "Its first level, at 6.59 eV, is 3% below ωB97M-V's vertical ionisation energy without its spin–orbit shift. Its peak is 21% above that on Hartree–Fock's levels, and its rate at kT = 3 eV is 63% above theirs."}, "in_ωB97M-V": {"dipole_moment_D": 6.49, "mean_polarisability_Å³": 14.7}, "atoms_in_ωB97X-D3(BJ)_Å": "Rh 0.000 0.000 0.000; C -1.600 0.549 0.862; O -2.560 0.879 1.379; C 1.702 -0.585 -0.914; N 2.679 -0.923 -1.438; C 3.880 -1.337 -2.080; H 4.622 -1.598 -1.325; H 4.258 -0.522 -2.698; H 3.673 -2.205 -2.705", "run_times": ["ωB97X-D3(BJ) relaxations of a neutral species, with its vibrations, and its single points in four functionals and with spin–orbit coupling, and its ions at that structure, its Hartree–Fock orbitals and its dipole in small fields, in PySCF (9 atoms): 647 s on 8 vCPUs (AMD EPYC).", "ωB97X-D3(BJ) single points of a neutral and its cation, with the neutral's Hartree–Fock orbitals and G0W0 levels, in PySCF (9 atoms): 172 s on 4 vCPUs (AMD EPYC)."]}